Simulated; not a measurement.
{"formula": "RbKZnPb", "space_group": "Amm2", "property": "relaxed structure and formation energy", "method": {"name": "r²SCAN", "program": "our DFT code", "known_error": "On alloys and other crystals with few anions or none in our tests, it missed measured formation enthalpies by 0.05 eV per atom and volumes by 1.5% on average. Its competing phases and elements may have used any of our builds. Put on one zero, their energies agreed within 0.13 meV per atom in nine of ten, but about one magnetic run in fifty ended in another state."}, "notes": ["A learned potential took the relaxation's first steps, and DFT finished it. No distortion of lower symmetry was looked for, except any that an order of spins or orbitals brings, so the crystal may be unstable against one.", "The values with spin–orbit coupling rest on a further run, with no atom moved. All the others leave it out. In our tests on six compounds, our DFT code and VASP differed by 0.01 eV per atom on average in the coupling's effect on the formation energy.", "The hull is built from a list of measured and predicted phases of these elements, in the same method. Most of those were relaxed by a learned potential and then loosely by DFT, which in a few left the potential's cell as it was.", "Without spin–orbit coupling, which lowers free atoms of Tl, Pb, Bi and Po, the cohesive energy is too high.", "A label such as Pb1 counts that element's sites, in the structure's order.", "The formation energy is relative to bcc Rb, bcc K, hcp Zn and fcc Pb.", "Our list of phases has no other structure of this formula, so none was compared.", "Without spin–orbit coupling, the gap in r²SCAN of a compound of Pb, Bi or Po can be far wider than the real one, as it is in PbTe and Bi₂Te₃."], "caution": "Some of these results are doubtful; see the notes after them.", "structure": {"cell": {"a": 6.618, "b": 11.256, "c": 8.296}, "sites": [["Rb", "4d", 0, 0.1691, 0], ["K", "4e", 0.5, 0.1681, 0.3094], ["Zn", "4c", 0.249, 0, 0.6515], ["Pb", "2a", 0, 0, 0.4007], ["Pb", "2b", 0.5, 0, 0.9014]], "relaxed_in": "r²SCAN", "before_relaxation": {"source": "a calculated one from the Open Quantum Materials Database", "space_group": "Amm2", "cell": {"a": 6.665, "b": 11.293, "c": 8.362}, "sites": [["Rb", "4d", 0, 0.1705, 0], ["K", "4e", 0.5, 0.1694, 0.3112], ["Zn", "4c", 0.25, 0, 0.6529], ["Pb", "2a", 0, 0, 0.3979], ["Pb", "2b", 0.5, 0, 0.908]]}}, "values": {"formation_energy_eV_per_atom": -0.205, "energy_above_hull_meV_per_atom": 11, "cohesive_energy_eV_per_atom": 1.68, "band_gap_eV": 0.43, "gap_is_direct": false, "least_direct_gap_eV": 0.65, "density_g_per_cm3": 4.27, "volume_Å3_per_atom": 38.63, "magnetic_order": "none", "formation_energy_with_spin_orbit_eV_per_atom": -0.217, "band_gap_with_spin_orbit_eV": 0.48, "least_direct_gap_with_spin_orbit_eV": 0.71, "dimensions_of_bonding": 3, "is_polar": true, "nearest_neighbours_Å": {"Zn–Pb": 2.65, "K–K": 3.79, "Rb–Rb": 3.81}, "neighbours": {"Rb": "3 Rb (1 at 3.81 and 2 at 4.53 Å), 4 Pb (1 at 3.82, 1 at 3.83 and 2 at 3.90 Å), 4 Zn (2 at 3.83 and 2 at 4.26 Å) and 4 K (2 at 4.10 and 2 at 4.19 Å)", "K": "3 K (1 at 3.79 and 2 at 4.54 Å), 2 Zn at 3.79 Å, 4 Pb (1 at 3.81, 1 at 3.88 and 2 at 3.89 Å) and 4 Rb (2 at 4.10 and 2 at 4.19 Å) [2 more Zn at 4.29 Å]", "Zn": "2 Pb at 2.65 and 2.66 Å (180° apart), 2 Zn at 3.30 and 3.32 Å, 2 K at 3.79 Å and 4 Rb (2 at 3.83 and 2 at 4.26 Å)", "Pb1": "2 Zn at 2.65 Å (77° apart), 4 Rb (2 at 3.82 and 2 at 3.83 Å) and 4 K at 3.89 Å", "Pb2": "2 Zn at 2.66 Å (77° apart), 4 K (2 at 3.81 and 2 at 3.88 Å) and 4 Rb at 3.90 Å"}, "lowest_mixture_of_other_formulas": [{"formula": "K6ZnPb2", "space_group": "C2/m", "share_of_atoms": 0.351, "formation_energy_eV_per_atom": -0.19, "structure_is_by_analogy": true}, {"formula": "RbPb", "space_group": "I4_1/acd", "share_of_atoms": 0.344, "formation_energy_eV_per_atom": -0.366, "structure_is_from": "the Materials Project"}, {"formula": "KZn13", "space_group": "Fm-3c", "share_of_atoms": 0.227, "formation_energy_eV_per_atom": -0.105, "structure_is_from": "the Materials Project"}, {"formula": "Rb", "share_of_atoms": 0.078}], "energy_above_that_mixture_meV_per_atom": 11}, "notes_on_the_results": {"notes": ["With a gap as narrow as this crystal's, r²SCAN can put the wrong valley lowest, as it does in Ge.", "No moments survive from a start with parallel spins.", "The band gap is indirect, from the zone-boundary point k = (0, 1, 0) to Γ. The least direct gap lies at Γ. Here k is in the reciprocal axes of the conventional cell.", "Spin–orbit coupling changes the gap by at most a third, and on average narrows the direct gaps by under a third of the least one, so the bands are taken not to be inverted by it."]}, "run_times": {"relaxation_and_ground_state": ["The learned potential PET-MAD, first guess at the structure, which DFT may not use (8 atoms): 17 s on 4 vCPUs (AMD EPYC).", "Our DFT code, r²SCAN single point, 3 runs (8 atoms): from 7 s (36 k-points) to 12 s (192 k-points) on 4 vCPUs (AMD EPYC), summing to 29 s.", "Our DFT code, r²SCAN relaxation (8 atoms, 72 k-points, 6 steps): 22 s on 4 vCPUs (AMD EPYC).", "Our DFT code, r²SCAN relaxation (8 atoms, 144 k-points, 4 steps): 11 s on 16 vCPUs (Intel Xeon).", "Our DFT code, r²SCAN single point with band energies (8 atoms, 72 k-points, bands at 84 k-points): 13 s on 16 vCPUs (Intel Xeon).", "Our DFT code, r²SCAN single point with band energies (8 atoms, 72 k-points, bands at 8 k-points): 17 s on 4 vCPUs (Intel Xeon).", "Our DFT code, r²SCAN+SOC single point with band energies, 2 runs (8 atoms, 36 k-points): 16 s (bands at 12 k-points) and 23 s (with a search for the band edges over many further k-points) on 16 vCPUs (Intel Xeon).", "Together these used 22 vCPU-minutes."]}}